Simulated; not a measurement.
{"series": "As on O's site in different crystals, at a charge of +1, as a scatterer of heat", "what_changes": "the host, in order of its own conductivity", "about": "These values are gathered from the members' own records, and the series may have further members that aren't given here. A pair of members is compared in the methods that have both. The methods disagree on it if two put it in opposite orders, each by more than any stated margin, and it's otherwise too close to tell if one is within that margin. Signs are counted likewise. A percentage is null where the mean size is within the margin. Agreement between methods doesn't show that they're right.", "quantities": [{"quantity": "the thermal resistivity that 1e20 defects per cm³ add at 300 K, in m K/kW", "methods_and_checks": ["Each value is from VASP's force constants in that method, our T-matrix for one defect, and phono3py's Boltzmann equation, with our own sum over the three lowest branches. HSE06 and PBEsol take part of their force constants from r²SCAN, so the three aren't independent. Scattering by free carriers is left out, and for dopants that give them the measured added resistivity is typically four times r²SCAN's. For other impurities r²SCAN's is typically off by a factor of 1.6, either way. Both missed our pass mark of 1.5. Defects nearly always lower the conductivity, so the tally of signs says little here."], "members": [{"member": "In2O3", "note": "In r²SCAN the guest has moved 0.9 Å off the site of the O that it replaces, so it isn't a plain substitution.", "r²SCAN": 32.7, "HSE06": 30.2, "PBEsol": 36.3}, {"member": "monoclinic HfO2", "note": "It's at 4e (0.4295, 0.1655, 0.6568). In r²SCAN the guest has moved 1.3 Å off the site of the O that it replaces, so it isn't a plain substitution, and is more like an interstitial beside a vacancy.", "r²SCAN": 30.1, "HSE06": 30.0, "PBEsol": 33.9}, {"member": "β-Ga2O3", "note": "It's at 4i (0.4963, 0, 0.7561).", "r²SCAN": 17.0, "HSE06": 17.2, "PBEsol": 18.8}, {"member": "MgO", "r²SCAN": 12.6, "HSE06": 12.4}], "agreement": {"all methods": {"on_each_member's_sign": {"agree": 4, "disagree": 0}, "on_each_pair's_order": {"agree": 6, "disagree": 0}}, "HSE06 against r²SCAN": {"on_each_member's_sign": {"agree": 4, "disagree": 0}, "on_each_pair's_order": {"agree": 6, "disagree": 0}, "mean_difference": -0.65, "mean_absolute_difference_as_percent_of_the_mean_size": 3.2, "mean_absolute_difference_in_changes_between_members_as_percent_of_their_mean_size": 11.2}, "PBEsol against r²SCAN": {"on_each_member's_sign": {"agree": 3, "disagree": 0}, "on_each_pair's_order": {"agree": 3, "disagree": 0}, "mean_difference": 3.07, "mean_absolute_difference_as_percent_of_the_mean_size": 11.5, "mean_absolute_difference_in_changes_between_members_as_percent_of_their_mean_size": 12.7}}}, {"quantity": "the fall in the conductivity, as a mean over directions, at 300 K with 1e20 defects per cm³, in per cent", "methods_and_checks": ["Each value is from VASP's force constants in that method, our T-matrix for one defect, and phono3py's Boltzmann equation, with our own sum over the three lowest branches. HSE06 and PBEsol take part of their force constants from r²SCAN, so the three aren't independent. Scattering by free carriers is left out, and for dopants that give them the measured added resistivity is typically four times r²SCAN's. For other impurities r²SCAN's is typically off by a factor of 1.6, either way. Both missed our pass mark of 1.5. Defects nearly always lower the conductivity, so the tally of signs says little here."], "members": [{"member": "In2O3", "note": "In r²SCAN the guest has moved 0.9 Å off the site of the O that it replaces, so it isn't a plain substitution.", "r²SCAN": 29.7, "HSE06": 27.0, "PBEsol": 30.7}, {"member": "monoclinic HfO2", "note": "It's at 4e (0.4295, 0.1655, 0.6568). In r²SCAN the guest has moved 1.3 Å off the site of the O that it replaces, so it isn't a plain substitution, and is more like an interstitial beside a vacancy.", "r²SCAN": 28.3, "HSE06": 28.1, "PBEsol": 30.9}, {"member": "β-Ga2O3", "note": "It's at 4i (0.4963, 0, 0.7561).", "r²SCAN": 24.4, "HSE06": 22.0, "PBEsol": 24.4}, {"member": "MgO", "r²SCAN": 38.8, "HSE06": 38.8}], "agreement": {"margin": 1.0, "all methods": {"on_each_member's_sign": {"agree": 4, "disagree": 0}, "on_each_pair's_order": {"agree": 5, "disagree": 1}}, "HSE06 against r²SCAN": {"on_each_member's_sign": {"agree": 4, "disagree": 0}, "on_each_pair's_order": {"agree": 5, "disagree": 1}, "mean_difference": -1.32, "mean_absolute_difference_as_percent_of_the_mean_size": 4.4, "mean_absolute_difference_in_changes_between_members_as_percent_of_their_mean_size": 23.1}, "PBEsol against r²SCAN": {"on_each_member's_sign": {"agree": 3, "disagree": 0}, "on_each_pair's_order": {"agree": 2, "disagree": 0, "too_close_to_tell": 1}, "mean_difference": 1.2, "mean_absolute_difference_as_percent_of_the_mean_size": 4.4, "mean_absolute_difference_in_changes_between_members_as_percent_of_their_mean_size": 49.1}}}, {"quantity": "the guest's mean stiffness against being moved alone, as a change in per cent from that of the atom that it replaces", "methods_and_checks": ["Each value is from VASP's force constants in that method, our T-matrix for one defect, and phono3py's Boltzmann equation, with our own sum over the three lowest branches. HSE06 and PBEsol take part of their force constants from r²SCAN, so the three aren't independent. Scattering by free carriers is left out, and for dopants that give them the measured added resistivity is typically four times r²SCAN's. For other impurities r²SCAN's is typically off by a factor of 1.6, either way. Both missed our pass mark of 1.5."], "members": [{"member": "In2O3", "note": "In r²SCAN the guest has moved 0.9 Å off the site of the O that it replaces, so it isn't a plain substitution.", "r²SCAN": 40.0, "HSE06": 47.0, "PBEsol": 38.0}, {"member": "monoclinic HfO2", "note": "It's at 4e (0.4295, 0.1655, 0.6568). In r²SCAN the guest has moved 1.3 Å off the site of the O that it replaces, so it isn't a plain substitution, and is more like an interstitial beside a vacancy.", "r²SCAN": 1.0, "HSE06": 4.0, "PBEsol": -3.0}, {"member": "β-Ga2O3", "note": "It's at 4i (0.4963, 0, 0.7561).", "r²SCAN": 21.0, "HSE06": 27.0, "PBEsol": 23.0}, {"member": "MgO", "r²SCAN": 39.0, "HSE06": 34.0}], "agreement": {"margin": 2.0, "all methods": {"on_each_member's_sign": {"agree": 3, "disagree": 1}, "on_each_pair's_order": {"agree": 5, "disagree": 0, "too_close_to_tell": 1}}, "HSE06 against r²SCAN": {"on_each_member's_sign": {"agree": 3, "disagree": 0, "too_close_to_tell": 1}, "on_each_pair's_order": {"agree": 5, "disagree": 0, "too_close_to_tell": 1}, "mean_difference": 2.75, "mean_absolute_difference_as_percent_of_the_mean_size": 20.8, "mean_absolute_difference_in_changes_between_members_as_percent_of_their_mean_size": 28.9}, "PBEsol against r²SCAN": {"on_each_member's_sign": {"agree": 2, "disagree": 0, "too_close_to_tell": 1}, "on_each_pair's_order": {"agree": 3, "disagree": 0}, "mean_difference": -1.33, "mean_absolute_difference_as_percent_of_the_mean_size": 12.9, "mean_absolute_difference_in_changes_between_members_as_percent_of_their_mean_size": 15.4}}}]}